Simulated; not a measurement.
{"formula": "CdBeS2", "space_group": "I-42d", "property": "infrared spectrum", "method": {"name": "r²SCAN, from the harmonic vibrations at Γ and the Born charges", "program": "dft", "known_error": "In our tests of r²SCAN on 200 measured infrared and Raman lines of 41 crystals, half of the frequencies were within 1.6% and nine in ten within 7%, soft ones worst, but no intensity was compared with a measurement."}, "notes": ["By symmetry, the optical modes are A1 + 3B1, seen in Raman spectra alone; 3B2 + 6E, seen in both Raman and infrared spectra; and 2A2, seen in neither.", "Only a few kinds of bond are examined in naming a mode's motion, so it may also stretch others.", "The lines are at their harmonic, transverse frequencies. Stability away from Γ wasn't calculated. Intensities are areas, averaged over directions and for a mole of the formula as it's written. A relative one has the largest as 100, and is null where symmetry forbids the line. Brackets give the direction of the field that is absorbed. Only the main shares of the kinetic energy are given.", "The remaining notes are on the crystal's structure and ground state.", "The gap in r²SCAN is typically 20 to 30% too narrow, by our tests."], "values": {"infrared_active_lines": 9, "strongest_line_cm-1": 519, "its_intensity_km_per_mol": 896, "total_intensity_km_per_mol": 1913, "highest_polar_longitudinal_frequency_cm-1": 575, "lines": [{"frequency_cm-1": 77, "symmetry": "E (⊥ c)", "relative_intensity": 0, "raman_active": true, "kinetic_energy": "Cd 85%"}, {"frequency_cm-1": 90, "symmetry": "B1", "relative_intensity": null, "raman_active": true, "kinetic_energy": "Cd 94%"}, {"frequency_cm-1": 122, "symmetry": "B2 (∥ c)", "relative_intensity": 5, "raman_active": true, "kinetic_energy": "S 50%, Cd 35%"}, {"frequency_cm-1": 177, "symmetry": "E (⊥ c)", "relative_intensity": 17, "raman_active": true, "kinetic_energy": "S 55%, Cd 33%"}, {"frequency_cm-1": 273, "symmetry": "E (⊥ c)", "relative_intensity": 4, "raman_active": true, "kinetic_energy": "S 87%"}, {"frequency_cm-1": 289, "symmetry": "E (⊥ c)", "relative_intensity": 6, "raman_active": true, "kinetic_energy": "S 84%"}, {"frequency_cm-1": 293, "symmetry": "A2", "relative_intensity": null, "raman_active": false, "kinetic_energy": "S 100%"}, {"frequency_cm-1": 300, "symmetry": "B2 (∥ c)", "relative_intensity": 9, "raman_active": true, "kinetic_energy": "S 91%"}, {"frequency_cm-1": 301, "symmetry": "A1", "relative_intensity": null, "raman_active": true, "kinetic_energy": "S 100%"}, {"frequency_cm-1": 317, "symmetry": "B1", "relative_intensity": null, "raman_active": true, "kinetic_energy": "S 92%"}, {"frequency_cm-1": 338, "symmetry": "A2", "relative_intensity": null, "raman_active": false, "kinetic_energy": "S 100%"}, {"frequency_cm-1": 468, "symmetry": "E (⊥ c)", "relative_intensity": 15, "raman_active": true, "kinetic_energy": "Be 85%, S 15%", "motion": "stretches Be–S"}, {"frequency_cm-1": 492, "symmetry": "B2 (∥ c)", "relative_intensity": 58, "raman_active": true, "kinetic_energy": "Be 76%, S 24%", "motion": "stretches Be–S"}, {"frequency_cm-1": 519, "symmetry": "E (⊥ c)", "relative_intensity": 100, "raman_active": true, "kinetic_energy": "Be 90%", "motion": "stretches Be–S"}, {"frequency_cm-1": 527, "symmetry": "B1", "relative_intensity": null, "raman_active": true, "kinetic_energy": "Be 97%", "motion": "stretches Be–S"}]}, "structure": {"cell": {"a": 5.47, "c": 10.183}, "sites": [["Cd", "4a", 0, 0, 0], ["Be", "4b", 0, 0, 0.5], ["S", "8d", 0.3137, 0.25, 0.125]], "relaxed_in": "r²SCAN", "starting_structure": "a calculated one from the Alexandria database"}, "ground_state": {"method": "r²SCAN", "program": "dft", "energy_above_hull_meV_per_atom": 36, "magnetic_order": "none"}, "notes_on_the_results": {"notes": ["The Born charges, as means over directions and each element's atoms, are 2.15 for Cd, 1.81 for Be and −1.98 for S."]}, "run_times": {"this_property": ["r²SCAN DFPT Γ-point phonons, permittivity and Born charges with their ground state (8 atoms, 5×5×5 k-mesh, further k-points of its own for the field's response): 19 s on 16 vCPUs (AMD EPYC)."]}}